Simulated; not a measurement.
{"formula": "TaV5Mo6", "space_group": "Immm", "property": "orbital make-up of the electronic states", "method": {"name": "r²SCAN, with Löwdin's projections of the states", "program": "our DFT code", "known_error": "In our tests on 61 crystals, our DFT code and VASP agreed within 0.05 eV on a centre and 1 point on a share nine times in ten, but another choice of orbitals often changes a share by 10 to 60% of itself, and typically moves a centre by 0.1 eV, or by 0.3 for an early metal's d and 0.7 for a metal's p."}, "notes": ["Our DFT code projects the states on free atoms' orbitals, made orthogonal by Löwdin's method, and our own script averages over energy, so counts and shares are approximate.", "A shell's centre is the mean energy of the middle 80% of its filled states, over all its element's atoms, and its marks are the means around their 10% and 90% points. Its count includes its share of the bonds, so a formally empty shell has one too.", "Energies are from the Fermi level, and states are counted down to −17 eV. A shell may have gaps between its marks, so its centre is a mean and needn't be a level. Weight in a distant band can pull a mark far out, and the centre too.", "Densities of states are of both spins, and are converged to about 5%, except beside narrow peaks and in dips. Those at the Fermi level are averaged over about 0.1 eV, so beside a steep edge they take in its tail.", "The rest of the states lies in shells that aren't named, such as most elements' outer s, or in no orbital, as between the atoms. Most metals' empty p shells aren't projected on, so their neighbours' counts and shares take in part of that weight.", "These states are calculated without spin–orbit coupling, which would split Ta 5d."], "values": {"filled_shells": {"Ta 5d": {"electrons_per_atom": 4.0, "centre_eV": -2.28, "lower_mark_eV": -4.0, "upper_mark_eV": -0.5}, "V 3d": {"electrons_per_atom": 3.9, "centre_eV": -1.57, "lower_mark_eV": -3.4, "upper_mark_eV": -0.4}, "Mo 4d": {"electrons_per_atom": 5.4, "centre_eV": -2.12, "lower_mark_eV": -3.8, "upper_mark_eV": -0.5}}, "states_at_the_fermi_level_per_eV_per_atom": 0.64, "mean_states_per_eV_per_atom_in_ranges_from_the_fermi_level": {"−1.5 to 0 eV": 1.37, "−0.3 to 0 eV": 0.97, "0 to 0.3 eV": 0.54, "0 to 1.5 eV": 0.58}, "shares_at_the_fermi_level_percent": {"V 3d": 38, "Mo 4d": 37, "Ta 5d": 5, "the rest": 20}, "states_at_the_fermi_level_per_eV_per_atom_of_its_element": {"Ta 5d": 0.37, "V 3d": 0.59, "Mo 4d": 0.47}}, "structure": {"cell": {"a": 4.375, "b": 6.177, "c": 13.067}, "sites": [["Ta", "2a", 0, 0, 0], ["V", "2d", 0.5, 0, 0.5], ["V", "4i", 0, 0, 0.3331], ["V", "4j", 0.5, 0, 0.1679], ["Mo", "4h", 0, 0.2435, 0.5], ["Mo", "8l", 0, 0.2534, 0.1694]], "relaxed_in": "r²SCAN", "starting_structure": "a calculated one from the Alexandria database"}, "ground_state": {"method": "r²SCAN", "program": "our DFT code", "energy_above_hull_meV_per_atom": 28, "magnetic_order": "none"}, "notes_on_the_results": {"notes": ["Within 1.5 eV of the Fermi level the density of states, per eV and atom and averaged over about 0.1 eV, is highest (1.80) at −0.55 eV. It stays above half of that from −2.58 to −0.12 eV, which reaches beyond those 1.5 eV. Within 1.5 eV of the Fermi level it is lowest (0.43) at +0.70 eV."]}, "run_times": {"this_property": ["Our DFT code, r²SCAN single point with density of states (12 atoms, 9×9×9 k-mesh, 16×16×16 k-mesh for the density of states): 64 s on 16 vCPUs (AMD EPYC)."]}}